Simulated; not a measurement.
{"subject": "3C-SiC with Al on 1.56% of the Si sites (7.6×10²⁰ cm⁻³)", "series": ["Dopants on 1.56% of the Si sites of 3C-SiC (7.6×10²⁰ cm⁻³)", "Al on Si in 3C-SiC"], "host": {"name": "3C-SiC", "space_group": "F-43m", "conventional_vectors_ang": {"a": [4.357, 0.0, 0.0], "b": [0.0, 0.0, 4.357], "c": [0.0, -4.357, 0.0]}, "about": "Its lattice was relaxed beforehand in our DFT code, with r²SCAN.", "conduction_edge_at": "X", "valence_edge_at": "Γ"}, "cell": {"about": "One neutral dopant in a periodic cell with the undoped lattice, so the dopants form an ordered array, all of them substitutional, with no pairs, clusters or compensating defects. It doesn't show whether so much can be dissolved, or how much of it would be active in a real sample. In particular, one neutral dopant can't form a negative DX centre by taking another's electron.", "formula": "Si63C64Al", "nearest_dopants_apart_ang": 12.3, "vectors_ang": [[0.0, 8.713, 8.713], [8.713, 0.0, 8.713], [8.713, 8.713, 0.0]]}, "structure": {"method": "r²SCAN in VASP 6.6.1 (our patched build), on a k-mesh of 3×3×3, through Γ, with our own optimiser. PBEsol first relaxed 6 starts with no symmetry in a cell of 64 atoms: the dopant on its site, with its neighbours moved out or in, with a bond broken in either of two ways, and shaken. r²SCAN then relaxed the lowest few there, each with the symmetry that it nearly had, and the best once more with no symmetry and a bond stretched. The lowest, and up to three others that might be lower at this concentration, were then relaxed in this cell. A form with less symmetry is taken only if it's lower by about 0.03 eV. In r²SCAN, a dopant whose valence differs from the replaced atom's began with a moment, and unless one is given lost it, or was lower without it. A hybrid's own relaxation, which wasn't run, might trap a carrier that this leaves free.", "site": "Si site, beside 4 C", "point_group": "-43m", "keeps_the_site's_symmetry": true, "dopant's_move_ang": 0.0, "bonds_ang": ["C 1.974", "C 1.974", "C 1.974", "C 1.974"], "the_replaced_atom's_bonds_ang": ["C 1.887", "C 1.887", "C 1.887", "C 1.887"], "atoms_near_the_dopant_ang": ["Al 0.000 0.000 0.000", "C 1.140 -1.140 -1.140", "C 1.140 1.140 1.140", "C -1.140 -1.140 1.140", "C -1.140 1.140 -1.140", "Si 2.178 2.178 0.011", "Si 2.178 0.011 2.178", "Si 0.011 2.178 2.178", "Si -2.178 -2.178 0.011", "Si -0.011 -2.178 2.178", "Si -2.178 0.011 -2.178", "Si -0.011 2.178 -2.178", "Si -2.178 -0.011 2.178", "Si -2.178 2.178 -0.011", "Si 0.011 -2.178 -2.178", "Si 2.178 -0.011 -2.178", "Si 2.178 -2.178 -0.011", "C 3.267 1.089 -1.090", "C -1.089 -3.267 -1.089", "C 3.267 -1.090 1.089", "C 1.089 -3.267 1.089", "C -1.089 -1.089 -3.267", "C 1.089 1.089 -3.267", "C 1.089 -1.089 3.267", "C 1.089 3.267 -1.089", "C -3.267 -1.089 -1.089", "C -1.089 1.089 3.267", "C -1.089 3.267 1.089", "C -3.267 1.089 1.089"]}, "lattice_strain": {"method": "r²SCAN in VASP 6.6.1 (our patched build): the doped cell's stress, less the undoped cell's and corrected for the plane waves' cutoff and the forces left on its atoms, over the host's stiffness. This is the strain that would free the cell, to first order, averaged over the dopant's orientations. It includes the free carriers' own effect. The bands below are at the undoped lattice, and the gap's further change is the undoped host's under this strain, in r²SCAN.", "known_error": "Against measured lattices, for 17 dopants in Si, Ge, diamond, GaAs, GaSb and two oxides, the median error in the strain over the dopants' density was 0.25 Å³, or 9%, with every sign right, which passed our check. In those oxides, Nb's in SrTiO₃ was 1% too large, and Sn's in In₂O₃ 37% too small. It has no layered host.", "mean_linear_strain_percent": 0.089, "linear_strain_over_the_dopants'_density_ang3": 1.18, "gap's_further_change_eV": 0.002}, "bands": {"method": "Each method is a self-consistent run in VASP 6.6.1 (our patched build) on the structure above, with a Gaussian smearing of 0.08 eV and no spin–orbit coupling. Our own script unfolds its orbitals by projecting them on the host's Bloch states. A doped cell's band edge is where most of the weight of the host's edge state has gone, so the dopant's own states may lie in the gap beyond it. Where the dopant splits degenerate states, an edge or valley is the mean of those that fold onto one k-point of the cell. Changes are from the same cell with no dopant, and an edge's own shift is against the mean potential at the cores of the host's atoms beyond the dopant's neighbours. A share on an atom is that of the weight within all the atoms' spheres. Carriers count as free where over half of their orbital (or 35%, if that gives a whole number of them) lies on the host's few states nearest the edge, or nearly all on its nearest dozen, and the edge itself holds some. Two filled orbitals that share one such state evenly count as one. The plane waves reach 430 eV, with the PAW files Al_GW, C_GW and Si_GW. The undoped host's Fermi surface for that many carriers comes from fine k-meshes of its primitive cell, in the same method, at 0 K, and gives the rigid bands' values. The unfolded band's shift and slope at 4 pairs of k-points then give the values with the dopant, and those with the same carriers in a uniform background in its place. Those points lie away from the array's Bragg planes, on HSE06's surface for the nearest of 0.5, 1, 2 or 3 carriers in the cell. An ordered array also slows an orbital just by mixing in the host's states that it folds nearby, as a random alloy wouldn't. So the slope is divided by that which the same mixture of up to 14 of the nearest would have in the rigid bands. The Fermi level and the edges keep the array's repulsion between those states, except among nearly level ones, whose mean is taken. The optical mass is ne²/ε₀ωp², with ωp unscreened, so a measured plasma edge lies lower by about √ε∞. It has no enhancement by phonons. None of these functionals has the carriers' dynamical screening, which narrows a real doped crystal's gap, and only the hybrid has part of their exchange. The array folds host states near the valence edge onto each other, and the dopant's self-consistent potential mixes them. The scattering potential is the root-mean-square matrix element between those that first become nearly level, about 0.14 eV from the edge and 0.62 Å⁻¹ apart, times the cell's volume. Where a second band is nearly level at the same wavevector, the mean includes the element with it too, which may be zero by symmetry. In the Born approximation the rate of scattering between them goes as its square. It isn't a mobility, and says nothing of scattering between other states. It's left out where the dopant mixes them strongly with further levels.", "known_error": "The masses missed our check against measured plasma energies: for 10 pairs of host and dopant, HSE06's median error was 32%, and the meta-GGAs' 19 to 34%. In HSE06, Mo in In₂O₃ got no mass, and counts as a miss. P in Ge was within 1%, Sn in In₂O₃ about 10% too light, C in GaAs 45% too heavy, and Nb in SrTiO₃ 65% too light. Two labs' masses for Al in ZnO themselves differ by a factor of 1.8. The rise of the absorption edge, or of the Fermi level over the valence edge, missed our check: for 10 donors in oxides and GaN, HSE06's was always above the measured one, by a median of 0.24 eV, or 82%, and the meta-GGAs' by 0.23 to 0.29 eV. It had the right order in 39 of the 41 pairs of one lab's samples that differ by over 0.05 eV. The gap's narrowing by carriers missed our check: for Si in β-Ga₂O₃ and Zn in GaAs, HSE06 gave only about 12% of that inferred from measurements, and the meta-GGAs about 5%. In our tests on F in ZnO and Al in Si, a cutoff of 620 eV with finer grids moved the meta-GGAs' change of gap, Fermi level and mass by at most 1%. For Al in 54 atoms of Si, a finer k-mesh moved HSE06's by 3%, 1% and under 1%. The array's shape matters. For 147 dopants in two shapes of cell, scaled to one concentration, r²SCAN's change of gap differed by a median of 0.012 eV (28% of it), and for one in ten by over 0.04 eV, or more than its own size. Between two shapes of cell, for 120 donors and acceptors in r²SCAN, the dopant's effect on the Fermi level differed by a median of 0.006 eV (2% of its depth), and for one in ten by over 0.04 eV (9%). Its effect on the mass differed by under 4% of the mass for nine in ten.", "HSE06, a screened hybrid": {"k_mesh": "2×2×2, through Γ", "spin": "It was run without spin.", "outcome": "Each dopant gives 1 free hole to the host's valence band, or 7.6×10²⁰ cm⁻³.", "undoped_gap_eV": 2.223, "gap_change_eV": -0.06, "conduction_edge": {"shift_eV": 0.04, "weight_kept_percent": 100, "on_the_dopant_percent": 0.7}, "valence_edge": {"shift_eV": 0.1, "weight_kept_percent": 90, "on_the_dopant_percent": 1.9, "split_between": [{"shift_eV": -0.348, "weight_percent": 10}, {"shift_eV": 0.1, "weight_percent": 89}]}, "free_holes": {"with_the_dopant": {"fermi_level_below_the_valence_edge_eV": 0.098, "fermi_level_below_the_conduction_edge_eV": 2.261, "optical_mass_in_electron_masses": 0.715, "unscreened_plasma_energy_eV": 1.21}, "undoped_in_a_uniform_background": {"gap_change_eV": -0.006, "fermi_level_below_the_valence_edge_eV": 0.107, "optical_mass_in_electron_masses": 0.647, "unscreened_plasma_energy_eV": 1.27}, "undoped_with_rigid_bands": {"fermi_level_below_the_valence_edge_eV": 0.099, "optical_mass_in_electron_masses": 0.653, "unscreened_plasma_energy_eV": 1.26, "states_at_the_fermi_level_per_eV_cm3": 1e+22}}, "band_at_the_fermi_surface": {"slope_over_the_undoped_band's": 0.91, "at_each_pair_of_k_points": [0.92, 0.92, 0.91, 0.91], "with_only_the_seven_nearest_put_down_to_the_array": 0.92, "with_the_array's_own_slowing": 0.86, "weight_kept_percent": 84, "on_the_dopant_percent": 2.2, "mostly_in_its_shell": "p", "on_the_replaced_atom_when_undoped_percent": 0.4}, "scattering_potential_for_holes_eV_ang3": 22.0}, "r²SCAN, a meta-GGA": {"k_mesh": "6×6×6, through Γ", "spin": "It was run without spin.", "outcome": "Each dopant gives 1 free hole to the host's valence band, or 7.6×10²⁰ cm⁻³.", "undoped_gap_eV": 1.72, "gap_change_eV": -0.03, "conduction_edge": {"shift_eV": 0.04, "weight_kept_percent": 100, "on_the_dopant_percent": 0.7}, "valence_edge": {"shift_eV": 0.07, "weight_kept_percent": 90, "on_the_dopant_percent": 1.8, "split_between": [{"shift_eV": -0.342, "weight_percent": 9}, {"shift_eV": 0.07, "weight_percent": 90}]}, "free_holes": {"with_the_dopant": {"fermi_level_below_the_valence_edge_eV": 0.088, "fermi_level_below_the_conduction_edge_eV": 1.779, "optical_mass_in_electron_masses": 0.746, "unscreened_plasma_energy_eV": 1.18}, "undoped_in_a_uniform_background": {"gap_change_eV": 0.019, "fermi_level_below_the_valence_edge_eV": 0.096, "optical_mass_in_electron_masses": 0.678, "unscreened_plasma_energy_eV": 1.24}, "undoped_with_rigid_bands": {"fermi_level_below_the_valence_edge_eV": 0.096, "optical_mass_in_electron_masses": 0.676, "unscreened_plasma_energy_eV": 1.24, "states_at_the_fermi_level_per_eV_cm3": 1.1e+22}, "rigid_bands'_change_with_spin_orbit_coupling": {"fermi_level's_depth_eV": 0.005, "optical_mass_percent": 1}}, "band_at_the_fermi_surface": {"slope_over_the_undoped_band's": 0.91, "at_each_pair_of_k_points": [0.91, 0.91, 0.91, 0.91], "with_only_the_seven_nearest_put_down_to_the_array": 0.91, "with_the_array's_own_slowing": 0.85, "weight_kept_percent": 85, "on_the_dopant_percent": 2.2, "mostly_in_its_shell": "p", "on_the_replaced_atom_when_undoped_percent": 0.4}, "scattering_potential_for_holes_eV_ang3": 20.0}, "TASK, a meta-GGA made for band gaps": {"k_mesh": "6×6×6, through Γ", "spin": "It was run without spin.", "outcome": "Each dopant gives 1 free hole to the host's valence band, or 7.6×10²⁰ cm⁻³.", "undoped_gap_eV": 1.99, "gap_change_eV": -0.027, "conduction_edge": {"shift_eV": 0.041, "weight_kept_percent": 100, "on_the_dopant_percent": 0.7}, "valence_edge": {"shift_eV": 0.069, "weight_kept_percent": 91, "on_the_dopant_percent": 1.6, "split_between": [{"shift_eV": -0.371, "weight_percent": 9}, {"shift_eV": 0.069, "weight_percent": 91}]}, "free_holes": {"with_the_dopant": {"fermi_level_below_the_valence_edge_eV": 0.092, "fermi_level_below_the_conduction_edge_eV": 2.055, "optical_mass_in_electron_masses": 0.703, "unscreened_plasma_energy_eV": 1.22}, "undoped_in_a_uniform_background": {"gap_change_eV": 0.021, "fermi_level_below_the_valence_edge_eV": 0.1, "optical_mass_in_electron_masses": 0.644, "unscreened_plasma_energy_eV": 1.27}, "undoped_with_rigid_bands": {"fermi_level_below_the_valence_edge_eV": 0.1, "optical_mass_in_electron_masses": 0.642, "unscreened_plasma_energy_eV": 1.27, "states_at_the_fermi_level_per_eV_cm3": 1e+22}}, "band_at_the_fermi_surface": {"slope_over_the_undoped_band's": 0.91, "at_each_pair_of_k_points": [0.91, 0.91, 0.91, 0.91], "with_only_the_seven_nearest_put_down_to_the_array": 0.91, "with_the_array's_own_slowing": 0.86, "weight_kept_percent": 86, "on_the_dopant_percent": 1.9, "mostly_in_its_shell": "p", "on_the_replaced_atom_when_undoped_percent": 0.4}, "scattering_potential_for_holes_eV_ang3": 20.0}, "LAK, a meta-GGA made for gaps and bonding": {"k_mesh": "6×6×6, through Γ", "spin": "It was run without spin.", "outcome": "Each dopant gives 1 free hole to the host's valence band, or 7.6×10²⁰ cm⁻³.", "undoped_gap_eV": 2.134, "gap_change_eV": -0.035, "conduction_edge": {"shift_eV": 0.038, "weight_kept_percent": 100, "on_the_dopant_percent": 0.7}, "valence_edge": {"shift_eV": 0.073, "weight_kept_percent": 90, "on_the_dopant_percent": 1.9, "split_between": [{"shift_eV": -0.342, "weight_percent": 10}, {"shift_eV": 0.073, "weight_percent": 90}]}, "free_holes": {"with_the_dopant": {"fermi_level_below_the_valence_edge_eV": 0.089, "fermi_level_below_the_conduction_edge_eV": 2.188, "optical_mass_in_electron_masses": 0.756, "unscreened_plasma_energy_eV": 1.17}, "undoped_in_a_uniform_background": {"gap_change_eV": 0.021, "fermi_level_below_the_valence_edge_eV": 0.099, "optical_mass_in_electron_masses": 0.681, "unscreened_plasma_energy_eV": 1.24}, "undoped_with_rigid_bands": {"fermi_level_below_the_valence_edge_eV": 0.099, "optical_mass_in_electron_masses": 0.679, "unscreened_plasma_energy_eV": 1.24, "states_at_the_fermi_level_per_eV_cm3": 1.1e+22}}, "band_at_the_fermi_surface": {"slope_over_the_undoped_band's": 0.9, "at_each_pair_of_k_points": [0.9, 0.9, 0.9, 0.9], "with_only_the_seven_nearest_put_down_to_the_array": 0.9, "with_the_array's_own_slowing": 0.84, "weight_kept_percent": 84, "on_the_dopant_percent": 2.3, "mostly_in_its_shell": "p", "on_the_replaced_atom_when_undoped_percent": 0.4}, "scattering_potential_for_holes_eV_ang3": 20.0}, "agreement": "The methods agree on the number of free carriers. At the undoped lattice the gap narrows in HSE06, r²SCAN, TASK and LAK. Against the rigid bands', the optical mass rises in HSE06, r²SCAN, TASK and LAK."}, "run_times": ["PBEsol relaxation of a doped cell in VASP, 6 runs (64 atoms): 125 to 283 s each on 8 vCPUs (AMD EPYC).", "r²SCAN relaxation of a doped cell in VASP, 2 runs (64 to 128 atoms): 523 to 1,861 s each on 16 vCPUs (AMD EPYC, Intel Xeon).", "r²SCAN relaxation of a doped cell in VASP (64 atoms): 1,295 s on 32 vCPUs (AMD EPYC).", "r²SCAN bands of the doped cell in VASP (128 atoms): 1,665 s on 32 vCPUs (Intel Xeon).", "r²SCAN stress of the doped cell in VASP (128 atoms): 2,180 s on 32 vCPUs (AMD EPYC).", "r²SCAN stress of the undoped cell in VASP (128 atoms): 2,043 s on 32 vCPUs (AMD EPYC).", "r²SCAN bands of the undoped cell in VASP (128 atoms): 2,183 s on 32 vCPUs (AMD EPYC).", "r²SCAN bands of the undoped cell with carriers in a uniform background in VASP (128 atoms): 1,923 s on 32 vCPUs (AMD EPYC).", "TASK bands of the doped cell in VASP (128 atoms): 1,464 s on 32 vCPUs (AMD EPYC).", "TASK bands of the undoped cell in VASP (128 atoms): 1,496 s on 32 vCPUs (Intel Xeon).", "TASK bands of the undoped cell with carriers in a uniform background in VASP (128 atoms): 1,910 s on 32 vCPUs (AMD EPYC).", "LAK bands of the doped cell in VASP (128 atoms): 1,447 s on 32 vCPUs (AMD EPYC).", "LAK bands of the undoped cell in VASP (128 atoms): 1,936 s on 32 vCPUs (AMD EPYC).", "LAK bands of the undoped cell with carriers in a uniform background in VASP (128 atoms): 1,618 s on 32 vCPUs (Intel Xeon).", "HSE06 bands of the doped cell in VASP (128 atoms): 11,892 s on 32 vCPUs (AMD EPYC).", "HSE06 bands of the undoped cell in VASP (128 atoms): 12,534 s on 32 vCPUs (Intel Xeon).", "HSE06 bands of the undoped cell with carriers in a uniform background in VASP (128 atoms): 12,240 s on 32 vCPUs (AMD EPYC)."]}